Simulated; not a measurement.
{"film": "amorphous In–Sn–Zn oxide (In:Sn:Zn = 4:1:1)", "defect": "one added H", "series": "Added H atoms in amorphous In–Sn–Zn oxide (In:Sn:Zn = 4:1:1), from site to site", "method": "Plane-wave PAW DFT in our DFT code, at the one k-point (¼, ¼, ¼) and at the film's own fixed lattice. r²SCAN found the structures, with the middle of a smooth cutoff at 330 eV in the searches and then at 540 eV. HSE06, DD-PBE0 and HISS are single points at those structures, at 510 eV. DD-PBE0 has 1/ε∞ = 0.248 of exact exchange, by the film's calculated ε∞, and HISS is a double range-separated hybrid. An even number of electrons was relaxed without spin, and then tested for a lower magnetic state in r²SCAN, but in the hybrids only at saddles with a narrow gap. \"HSE06, relaxed\" is no single point, but has each structure converged again in HSE06. At each charge DFT relaxed starting structures about the site, and for a full shell that stayed there a learned potential proposed more. The lowest form at the site was taken, which needn't be the lowest in the cell. Where hops were searched, it then settled, step by step, into any lower minimum that it reaches with its electrons kept, either over less than 0.2 eV or, if that minimum is no hop away, by a way no higher than its lowest hop. Values are for the settled form unless they say otherwise. H was searched throughout one sphere, of radius 3.5 Å about an O, so its forms lie at different places. At +1 it's a hydroxyl. At −1 it was searched as H⁻ on metal, and separately as a hydroxyl beside two electrons that metals trap within 4.2 Å of the H, and a level takes the lower of those in each method unless it says otherwise. That second search mostly began by drawing two metals together as the O between them made way, or by making room for a lone pair on any Sn, Sb or Ge. It had no learned potential, hops or settling, so how fast its form arises is unknown, and charge 0 wasn't started from it. A formation energy has the Fermi level at the conduction edge, counts O from ½O₂ and H from ½H₂ at rest, and has Kumagai and Oba's correction for a charge's images. A level (q/q′) is the Fermi level at which those charges tie. Levels are counted from the same method's conduction edge in the perfect cell, with its atoms at rest, so a negative one is in the gap and a positive one in the band. That edge is at Γ, from a 2×2×2 mesh. Electrons that spread over more than a quarter of the atoms are the band's, and give no value. Atoms' shares and charges, lengths and harmonic wavenumbers are r²SCAN's. A free energy adds the ideal gas and three modes for each atom that comes or goes, and no other change in the film's vibrations or edges. To see whether the glass itself had relaxed, each full shell's form was undone, with any missing O put back in the best of up to 25 holes. A form one hop away wasn't, and may include such a gain. It's the end of one of the lowest few hops, and others may end lower. A metal counts as bonded to O and to H within 2.65 and 2.45 Å for In, 2.6 and 2.35 Å for Sn and 2.5 and 2.25 Å for Zn. A bond to O is broken or made if it passes that by 0.15 Å on both sides. Coordinates are in Å from the O, the vacant site, the H or the middle of two H.", "film's_making": "The film is modelled by 6 cubic and periodic cells of 150 atoms, with no surface and no hydrogen of their own. They're fully oxidised (In at +3, Sn at +4, Zn at +2), so no cation dopes them, and they have no carriers. A learned potential cooled each from a melt, at 30 K/ps from 1,900 to 700 K, at no pressure. Its cations began mixed at random, and cells so small can't show whether they would separate. r²SCAN relaxed the cells to zero pressure, though a cube keeps a shear stress, mostly of 1 to 2 GPa, and aged them: it put a vacancy (neutral, and +2) or a proton at each O, or a hydride beside each metal atom, relaxed, undid that and relaxed again, and kept forms that were over 0.04 eV lower with no O–O or metal–metal bond. A wider search can still find lower ones. A sputtered or ALD film isn't made so, and its structure may differ.", "known_errors": "A random sample of defects was repeated, across some tens of amorphous oxides of In or Sn with various other cations. At the same structures, 34 r²SCAN levels differed in VASP by 0.03 eV, and 70 formation energies by 0.05 (root mean squares; 2 and 4% of the gap). From each method's conduction edge, 136 levels lay on average 0.53 eV higher in r²SCAN than in the RPA with G₀W₀'s edge, and 0.38 higher in HSE06 (20 and 14% of G₀W₀'s gap). DD-PBE0's and HISS's differed from the RPA's by 2 and 4% of it (root mean squares), though their gaps are 19 and 23% wider. None of those was a one-electron level, or that of a hydroxyl's own search. At 16 sites in ten oxides with other cations than In, Ga and Zn, about 50% more starts were added to r²SCAN's search for a hydroxyl at −1. Fourteen kept their energy within 0.05 eV. One came out 0.09 eV higher, and one 0.74 lower, which lowers its level by about a third of r²SCAN's gap. The following tests are of the same methods in amorphous In–Ga–Zn oxides. At 34 sites r²SCAN's search was repeated with twice the effort and another seed. Of their 60 forms, 49 kept their energy within 0.05 eV. Seven came out lower, by up to 0.4 eV (about 30% of r²SCAN's gap), and four higher, by up to 0.75. Forms in five compositions were relaxed again in cells eight times as large, in r²SCAN at the lower cutoff and with no new search. Some bare vacancies then gave their electrons to the band, and fell by 0.4 to 1.5 eV (30% of r²SCAN's gap or more), so the small cell can hold forms that a film wouldn't. They were all three neutral ones whose filled level lay within 0.3 eV of the conduction edge, three of 13 from there to 0.7, and seven of nine at +1 within 0.6, but none of 13 deeper forms. With electrons kept at the defect, 39 levels moved by 0.05 eV (root mean square; 4% of that gap), and 81 formation energies by 0.06, but 20 others, in which more than five atoms move over 0.5 Å, by 0.18 (15%). Those tests were made before the hydroxyl was searched at −1. With about twice the starts its energy stayed within 0.05 eV at 17 of 24 sites, fell at six, by up to 0.3 eV (about 25% of r²SCAN's gap), and rose at one, by 0.4. A site then also starts from the whole cell's other minima, which lowered about one in eight, by a median of 0.3 eV and up to 1.2. Others may be missed by as much. In cells eight times as large, 20 forms with two electrons trapped beside one H were relaxed again too. Five of the nine whose filled level lay over r²SCAN's conduction edge or within 0.3 eV of it gave them to the band, but none of 11 deeper ones. With their electrons kept, their levels moved by 0.05 eV (root mean square; 3% of r²SCAN's gap). With the hydroxyl, 13 r²SCAN levels differed in VASP by 0.02 eV (2% of the gap), and 11 lay on average 0.57 eV over the RPA's, HSE06's 0.36 over, DD-PBE0's 0.04 under and HISS's 0.06 over (19, 12, 1 and 2% of G₀W₀'s gap). The correction for images puts its whole charge at the H, which by a model of two point charges lowers its level by about 0.02 eV.", "lab_check": "Nothing that this method gives for defects in this film has been checked against measurements. Against six measured amorphous oxides with Sn or Mg, HSE06's gaps were on average 31% too narrow, and HISS's and DD-PBE0's 12 and 15% off (root mean squares). What follows is of the same method in oxides of In, Ga and Zn alone. We found no measured thermodynamic level or formation energy of this defect in an amorphous film, so those and their trends with composition are unchecked. r²SCAN and HSE06 make H a shallow donor in crystalline ZnO, In₂O₃ and β-Ga₂O₃, as H or muonium is observed to be, while DD-PBE0 and HISS put its (+1/−1) level 0.3 eV under β-Ga₂O₃'s conduction edge. In dense amorphous InGaZnO₄ each method makes the lowest H⁺ stabler than the lowest H⁻ up to the conduction edge, in all eight cells, and in HSE06 no neutral atom was stable at any of 58 sites, as measured carriers and muons imply. A hydroxyl beside two trapped electrons, which was searched after that check, is stabler than the cell's lowest H⁺ at the edge in one of them in DD-PBE0 and HISS, and in none in r²SCAN or HSE06. With no bar set, H⁻'s filled level there (at the 50 or so sites where it stood out from the valence band) was on average 27% shallower in HSE06 than a measured state that grows with H but may be OH's, and 3 to 6% deeper in HISS and DD-PBE0. Five of hydrogen's harmonic wavenumbers in crystalline ZnO and In₂O₃ were 5.3% from measured ones in r²SCAN (root mean square, with the stretches' anharmonicity taken out), which just misses our bar of 5%. HSE06's gap of amorphous InGaZnO₄ is 21% under measured ones, and DD-PBE0's and HISS's are 8 to 9% over.", "cell": {"atoms": "In40 Sn10 Zn10 O90", "side_Å": 12.44, "film's_density_g/cm³": 6.72}, "site": "cell 4, site 105, an O that was chosen at random, apart from its cell's others", "cell's_gap_eV": {"r²SCAN": 0.9, "HSE06": 1.91, "DD-PBE0": 2.58, "HISS": 2.82, "HSE06, relaxed": 1.98}, "calculated_static_permittivity_in_the_correction": 15.4, "charges": [{"charge": "+1", "starting_structures": "54, of which 19 went to another place or bonding", "hydrogen_is": "a hydroxyl", "hydrogen": [{"nearest_O_Å": 0.968, "next_O_Å": 2.57, "between_those_O_Å": 3.51, "nearest_O's_metals": "Zn at 2.12 Å (5 O), In at 2.17 Å (5 O), In at 2.26 Å (6 O)", "Bader_charge_e": 0.57}], "from_the_chosen_site_Å": 2.99, "film's_change": {"furthest_move": "O by 1.05 Å", "move_over_0.5_Å": "4 O and 2 In", "bonds_broken": "2 In–O", "bonds_made": "3 In–O and 1 Zn–O"}, "atoms_within_3.5_Å_xyz": "H 0.00 0.00 0.00; O 0.45 -0.86 -0.02; Zn -1.05 -2.26 -0.55; O -1.48 2.00 0.67; In 2.58 -0.45 0.07; O -2.15 -1.31 0.79; O 2.00 0.99 1.45; In 0.11 -1.76 2.02; Zn 0.68 -0.41 -2.66; In 0.21 2.03 1.95; O -0.21 0.08 2.86; O -0.76 -1.74 -2.38; O 0.16 1.43 -2.78; Sn -3.03 0.60 0.66; O 2.52 -0.76 -2.01; O -2.97 0.66 -1.71", "H's_wavenumbers_cm⁻¹": [3699, 859, 681], "formation_energy_eV": {"r²SCAN": -1.08, "HSE06": -0.98, "DD-PBE0": -0.69, "HISS": -0.65, "HSE06, relaxed": -0.89}, "of_which_the_images'_correction_in_r²SCAN_eV": 0.07}, {"charge": "0", "searched_without": "any start from the hydroxyl beside trapped electrons, which with one electron may be a form too, and the lowest", "starting_structures": "3, of which 3 gave electrons to the conduction band", "no_form": "r²SCAN found none here, and the hybrids weren't tried."}, {"charge": "−1", "searched_as": "H⁻ on metal", "starting_structures": "45, of which 9 went to another place or bonding and 10 gave electrons to the conduction band", "hydrogen_is": "H on metal", "hydrogen": [{"nearest_O_Å": 2.627, "its_metals": "In at 2.02 Å (5 O), In at 2.06 Å (5 O)", "Bader_charge_e": -0.5}], "from_the_chosen_site_Å": 3.2, "film's_change": {"furthest_move": "O by 0.45 Å", "bonds_broken": "1 In–O", "bonds_made": "3 In–O"}, "atoms_within_3.5_Å_xyz": "H 0.00 0.00 0.00; In -0.34 1.03 1.71; In 1.79 -0.97 0.33; Zn 0.11 -0.84 -2.21; O 1.67 0.28 2.01; O -0.51 0.97 -2.42; O 0.44 -2.60 0.45; O -2.17 1.51 0.80; Zn -1.49 -2.47 -0.08; O 1.98 -1.20 -1.76; O -0.68 -0.73 3.00; O -1.35 -2.10 -1.94; O 0.94 2.78 1.19; O 3.41 0.40 -0.20; O -2.77 -1.75 1.15", "H's_wavenumbers_cm⁻¹": [1034, 993, 605], "highest_filled_Kohn–Sham_level_with_over_8%_on_H,_where_near_or_over_the_valence_edge_eV": {"r²SCAN": -0.61, "HSE06": -1.38, "DD-PBE0": -2.04, "HISS": -2.16, "HSE06, relaxed": -1.46}, "formation_energy_eV": {"r²SCAN": 1.6, "HSE06": 1.59, "DD-PBE0": 1.29, "HISS": 1.32, "HSE06, relaxed": 1.54}, "of_which_the_images'_correction_in_r²SCAN_eV": 0.08, "to_add_for_a_free_energy_eV": {"for its H, against 0.05 bar of H₂": {"100 °C": 0.28, "250 °C": 0.4}}}, {"charge": "−1", "searched_as": "a hydroxyl beside two trapped electrons", "starting_structures": "111, of which 81 gave electrons to the conduction band, 11 went to another place or bonding and 1 trapped their charge elsewhere in the film", "hydrogen_is": "a hydroxyl", "hydrogen": [{"nearest_O_Å": 0.978, "next_O_Å": 1.76, "between_those_O_Å": 2.56, "nearest_O's_metals": "In at 2.21 Å (6 O), In at 2.23 Å (6 O), Zn at 2.25 Å (4 O)", "Bader_charge_e": 0.6}], "trapped_electrons": {"of_the_highest_filled_level": "In with 4 O has 16% (and gains 0.57 e), Zn with 3 O has 14% (and gains 0.37 e), Zn with 4 O has 10% (and gains 0.18 e)", "closest_of_those_metals": "Zn–Zn at 2.62 Å, against 3.19 in the perfect film"}, "from_the_chosen_site_Å": 3.35, "film's_change": {"furthest_move": "O by 3.13 Å", "move_over_0.5_Å": "1 O", "bonds_broken": "3 In–O and 1 Zn–O", "bonds_made": "5 In–O"}, "atoms_within_3.5_Å_xyz": "H 0.00 0.00 0.00; O 0.10 -0.74 0.63; O -0.31 0.18 -1.72; Zn 0.19 -1.72 -1.39; In -0.13 0.29 2.57; O -1.94 0.81 1.64; In 2.06 -1.74 1.03; In -2.24 0.95 -1.67; O 1.16 2.00 1.95; O 2.17 -1.97 -1.07; In 1.04 1.36 -2.71; Zn -1.20 -3.06 0.38; O 1.88 -0.53 2.73", "H's_wavenumbers_cm⁻¹": [3456, 990, 756], "trapped_electrons'_Kohn–Sham_level_eV": {"r²SCAN": -0.13, "HSE06": -0.65, "DD-PBE0": -1.28, "HISS": -1.16, "HSE06, relaxed": -0.73}, "formation_energy_eV": {"r²SCAN": 1.26, "HSE06": 1.14, "DD-PBE0": 0.85, "HISS": 1.01, "HSE06, relaxed": 1.09}, "of_which_the_images'_correction_in_r²SCAN_eV": 0.06, "relaxed_at_+1,_in_r²SCAN_at_the_lower_cutoff": {"over_the_form_given_at_+1_eV": 0.54, "film's_furthest_atom_from_its_first_place_Å": 2.37}}], "level_(+1/−1)_from_the_conduction_edge_eV": {"r²SCAN": 1.17, "HSE06": 1.06, "DD-PBE0": 0.77, "HISS": 0.83, "HSE06, relaxed": 0.99}, "that_level_with_each_form_at_−1_eV": {"searched as H⁻ on metal": {"r²SCAN": 1.34, "HSE06": 1.28, "DD-PBE0": 0.99, "HISS": 0.98, "HSE06, relaxed": 1.21}, "searched as a hydroxyl beside two trapped electrons": {"r²SCAN": 1.17, "HSE06": 1.06, "DD-PBE0": 0.77, "HISS": 0.83, "HSE06, relaxed": 0.99}}, "stable_charge_at_the_conduction_edge,_before_any_hop": {"r²SCAN": "+1", "HSE06": "+1", "DD-PBE0": "+1", "HISS": "+1", "HSE06, relaxed": "+1"}, "those_methods_agree_on_it": true, "notes": ["In the second form at −1, in r²SCAN, the highest filled level lies over the conduction edge or within 0.3 eV of it, so in a larger cell the band may take its electrons.", "In the second form at −1, the film doesn't go back once the defect is undone, but in r²SCAN stays 1.15 eV over where it began."], "note_on_the_runs": "A run of rough relaxations has up to four, with the time of all and the steps of the longest.", "run_times": ["rough r²SCAN relaxations of a search, in our DFT code, 62 runs (150 to 151 atoms): 55 to 1,797 s each on 4 vCPUs (AMD EPYC, AMD EPYC 9755, Intel Xeon).", "relaxations with a learned potential, and not DFT, 2 runs (151 atoms): 8 s each on one shared H100.", "r²SCAN relaxation and single point, in our DFT code, 6 runs (150 to 151 atoms): 112 to 309 s each on 8 vCPUs (AMD EPYC, AMD EPYC 9755, Intel Xeon).", "single points in HSE06, DD-PBE0, HISS, with the search for lower states, in our DFT code, 4 runs (150 to 151 atoms): 37 to 40 s each on one H100.", "HSE06 relaxation and single point, in our DFT code, 4 runs (150 to 151 atoms): 21 to 31 s each on one H100.", "r²SCAN force constants by finite differences, in our DFT code, 3 runs (151 atoms): 180 to 390 s each on 8 vCPUs (AMD EPYC, AMD EPYC 9755).", "the molecule H₂ in each method, in our DFT code (2 atoms): 56 s on one H200.", "single points in r²SCAN, HSE06, DD-PBE0, HISS, with the search for lower states, in our DFT code (150 atoms): 99 s on one H100.", "single points in HSE06, with the search for lower states, in our DFT code (150 atoms): 33 s on one H100."]}